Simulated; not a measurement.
{"formula": "TiCo3H", "space_group": "Pm-3m", "property": "band gap", "method": {"name": "HSE06, without phonons or spin–orbit coupling", "program": "dft", "known_error": "In our tests HSE06 closed several narrow gaps, of up to 0.3 eV, and an optical one of 0.75 eV. A zero can also be false where the real crystal has a lower symmetry."}, "notes": ["The run keeps the crystal's symmetry, so it could miss a gap that needs orbitals or charges to order.", "The remaining notes are on the crystal's structure and ground state.", "r²SCAN can give a metal moments that are too large, or that the real one lacks, and can choose the wrong order.", "r²SCAN puts the magnetic metals Cr, Fe and Co too low in energy beside many of their compounds, so this crystal's energy above the hull may be too high."], "values": {"band_gap_eV": 0.0}, "structure": {"cell": {"a": 3.613}, "sites": [["Ti", "1a", 0, 0, 0], ["Co", "3c", 0, 0.5, 0.5], ["H", "1b", 0.5, 0.5, 0.5]], "relaxed_in": "r²SCAN", "starting_structure": "a calculated one from the Open Quantum Materials Database"}, "ground_state": {"method": "r²SCAN", "program": "dft", "energy_above_hull_meV_per_atom": 93, "band_gap_eV": 0.0, "magnetic_order": "ferrimagnetic"}, "notes_on_the_results": {"notes": ["Neither spin has a gap at the Fermi level in HSE06."]}, "run_times": {"this_property": ["HSE06 single point with band energies, 2 runs (5 atoms, 500 k-points, bands at 5 k-points, spin-polarised): 29 to 34 s each on 16 vCPUs (Intel Xeon).", "PBEsol+U single point, 4 runs (5 atoms, 54 k-points, spin-polarised): 5 to 6 s each on 4 vCPUs (Intel Xeon), summing to 22 s.", "PBEsol+U search for the lowest filling of the orbitals (5 atoms, 54 k-points, spin-polarised, light settings): 23 s on 4 vCPUs (Intel Xeon).", "Together these used 20 vCPU-minutes."]}}